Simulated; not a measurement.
{"formula": "C13H10CdFNO5", "space_group": "P-1", "property": "surface energy and band edges", "of": {"face": "(0 0 1)", "termination": "H, with CHF at 0.85 Å, 2 C at 1.32 Å and 2 C at 2.34 Å beneath it as cut"}, "method": {"name": "r²SCAN+rVV10 on a slab, with HSE06 for the band edges that are marked so", "program": "dft", "known_error": "In our tests on ten faces, ionisation energies were on average 0.4 eV off in HSE06 and 0.8 in r²SCAN, and up to 1.1 and 1.7 too low (MgO), and seven faces' affinities 0.3 and 0.4 eV off on average, and up to 0.9 and 1.2; the surface energy is untested."}, "notes": ["Layers, chains or molecules can stay where they began, with forces under the limit, so the outer atoms' moves are unsure.", "The cut isn't flat, but goes round some atoms.", "The cut breaks no bond between nearest neighbours.", "The slab is bare and stoichiometric. A learned potential (PET-OMat) chose its cut, and r²SCAN+rVV10 relaxed it from the crystal's own positions, with its middle held. A reconstruction may have been missed.", "The remaining notes are on the crystal's structure and ground state.", "The gap in r²SCAN+rVV10 is typically 20 to 30% too narrow, by our tests."], "structure": {"cell": {"a": 7.844, "b": 8.059, "c": 10.848, "alpha": 84.07, "beta": 72.27, "gamma": 75.67}, "sites": [["N", "2i", 0.1229, 0.1082, 0.123], ["H", "2i", 0.036, 0.7614, 0.3088], ["H", "2i", 0.0524, 0.7191, 0.9623], ["H", "2i", 0.0598, 0.6067, 0.6696], ["H", "2i", 0.0748, 0.5122, 0.1356], ["H", "2i", 0.102, 0.8285, 0.4942], ["H", "2i", 0.2652, 0.1329, 0.7415], ["H", "2i", 0.2612, 0.5701, 0.0816], ["H", "2i", 0.282, 0.922, 0.2132], ["H", "2i", 0.4041, 0.9112, 0.4075], ["H", "2i", 0.3845, 0.4464, 0.3238], ["Cd", "2i", 0.3535, 0.2352, 0.0087], ["C", "2i", 0.0104, 0.8767, 0.2502], ["C", "2i", 0.0384, 0.8344, 0.9019], ["C", "2i", 0.1476, 0.9656, 0.1977], ["C", "2i", 0.156, 0.0653, 0.7777], ["C", "2i", 0.1806, 0.9189, 0.856], ["C", "2i", 0.1905, 0.6432, 0.632], ["C", "2i", 0.2146, 0.7674, 0.5334], ["C", "2i", 0.3135, 0.437, 0.7928], ["C", "2i", 0.3351, 0.5657, 0.6833], ["C", "2i", 0.3487, 0.8598, 0.8991], ["C", "2i", 0.382, 0.8153, 0.4848], ["C", "2i", 0.4775, 0.2646, 0.4623], ["C", "2i", 0.5036, 0.6121, 0.6358], ["O", "2i", 0.1557, 0.4208, 0.8606], ["O", "2i", 0.2062, 0.4786, 0.1309], ["O", "2i", 0.3763, 0.7168, 0.9572], ["O", "2i", 0.4571, 0.9602, 0.8795], ["O", "2i", 0.4595, 0.3491, 0.8154], ["F", "2i", 0.3129, 0.2212, 0.5094]], "relaxed_in": "r²SCAN+rVV10", "starting_structure": "a measured one from the Crystallography Open Database", "slab": {"atoms": 124, "thickness_A": 20.7, "surface_cell": {"a": 7.84, "b": 8.06, "gamma": 75.7}}}, "values": {"surface_energy_J_per_m2": 0.11, "ionisation_energy_eV": 6.21, "electron_affinity_eV": 2.72, "ionisation_energy_hse06_eV": 6.64, "electron_affinity_hse06_eV": 2.31, "gap_at_face_eV": 3.49, "tensile_surface_stress_averaged_over_directions_N_per_m": 0.1, "outer_atoms_move_out_from_slab_middle_A": {"H": -0.03}}, "ground_state": {"method": "r²SCAN+rVV10", "program": "dft", "energy_above_hull_meV_per_atom": 209, "magnetic_order": "none"}, "notes_on_the_results": {"notes": ["The remaining notes are on the crystal's structure and ground state.", "Its volume ends 7% smaller than in the measured structure from which it began. The calculation leaves out thermal and zero-point expansion."]}, "run_times": {"this_property": ["The learned potential PET-OMat, first guess at the structure, which DFT may not use (62 atoms): 53 s on 4 vCPUs (AMD EPYC).", "The learned potential PET-OMat, screening and relaxations of candidate slabs, 5 runs: from 10 s (at most 128 atoms) to 18 min (at most 200 atoms, 5 faces) on 16 vCPUs, summing to 58 min.", "r²SCAN+rVV10 relaxation in a fixed cell, 10 runs (cell with vacuum): from 45 s (62 atoms, 6 k-points, 10 steps) to 9.2 min (310 atoms, 4 k-points, 18 steps) on 16 vCPUs (AMD EPYC), summing to 37 min.", "r²SCAN+rVV10 single point, 17 runs: from 11 s (62 atoms, 4 k-points, cell with vacuum) to 2.5 min (310 atoms, 4 k-points, cell with vacuum) on 16 vCPUs, summing to 12 min.", "r²SCAN+rVV10 single point with band energies, 7 runs: from 8 s (62 atoms, 12 k-points, bands at 1 k-point) to 3.9 min (310 atoms, 4 k-points, bands at 14 k-points, cell with vacuum) on 16 vCPUs (AMD EPYC), summing to 13 min.", "HSE06 single point with band energies (62 atoms, 12 k-points, bands at 3 k-points): 32 s on 32 vCPUs (AMD EPYC).", "HSE06 single point, 4 runs (cell with vacuum): from 41 s (62 atoms, 4 k-points) to 2.5 min (186 atoms, 1 k-point) on 16 vCPUs, summing to 5.3 min.", "Together these used 34 vCPU-hours.", "These runs were for 5 cuts of its faces together."]}}